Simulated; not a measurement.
{"formula": "Tl2FePuO8", "space_group": "P-1", "property": "effective masses", "method": {"name": "r²SCAN without spin–orbit coupling or phonons, as the bare bands' conductivity masses, averaged over each edge's carriers at 300 K", "program": "The DFT code and BoltzTraP2 26.3.1"}, "notes": ["A carrier's mass is the harmonic mean over directions.", "The distance to the next band is the least at one k-point, among the states within 0.1 eV of the edge.", "A density-of-states mass is that of one band with both spins which would hold as many carriers.", "The moments are held in their order, which a real crystal may have lost at 300 K. Another order, even of nearly the same energy, can halve or double a heavy mass.", "In reality an actinide's 5f bands are much changed by spin–orbit coupling and by correlation, which are left out, so the figures for any edge that is made of them are only a rough guide.", "Coordinates of k are in the reciprocal axes of the conventional cell.", "The remaining notes are on the crystal's structure and ground state.", "A partly filled 5f shell has several states in r²SCAN, and a calculation can end in one that is up to 0.1 eV per atom above the lowest, with another gap and another ranking of the magnetic orders.", "r²SCAN puts the filled 5f levels of plutonium too high and the empty ones too low, so the real gap may be much wider than r²SCAN's, as it was by 1.5 to 2 eV in our tests of three dioxides.", "The ground state's two gaps alone don't show whether spin–orbit coupling has inverted the bands.", "With spin–orbit coupling a gap in r²SCAN is usually too narrow, unless the bands are inverted, so it needn't be nearer the real one than the gap without.", "r²SCAN can choose the wrong magnetic order, or give one to a crystal that really has none."], "caution": "Some of these results are doubtful; see the notes after them.", "values": {"electron_mass_mₑ": 0.53, "electron_masses_by_direction_mₑ": {"at 18° from [1−1−1]": 0.33, "at 9° from [01−1]": 0.48, "at 20° from [110]": 1.8}, "electron_density_of_states_mass_mₑ": 0.39, "effective_density_of_conduction_states_at_300_K_per_cm3": 6e+18, "conduction_bottom_at": "zone-boundary point k = (0.5, 0.5, 0)", "distance_to_the_next_conduction_band_of_its_spin_eV": 0.8, "distance_to_the_conduction_bottom_of_the_other_spin_eV": 0.54, "hole_mass_mₑ": 4.4, "hole_masses_by_direction_mₑ": {"at 19° from the normal to the ab plane": 1.9, "at 12° from the normal to the ac plane": 12, "at 20° from a": 14}, "hole_density_of_states_mass_mₑ": 4.8, "effective_density_of_valence_states_at_300_K_per_cm3": 2.6e+20, "valence_top_at": "zone-boundary point k = (0.5, 0, 0)", "distance_to_the_next_valence_band_of_its_spin_eV": 0.5, "distance_to_the_valence_top_of_the_other_spin_eV": 0.42}, "structure": {"cell": {"a": 4.942, "b": 5.05, "c": 6.55, "alpha": 86.9, "beta": 84.73, "gamma": 85.5}, "sites": [["Tl", "2i", 0.4606, 0.4805, 0.7633], ["Fe", "1a", 0, 0, 0], ["Pu", "1b", 0, 0, 0.5], ["O", "2i", 0.191, 0.1365, 0.7724], ["O", "2i", 0.1996, 0.1549, 0.2714], ["O", "2i", 0.2522, 0.7027, 0.0077], ["O", "2i", 0.2709, 0.6656, 0.4908]], "relaxed_in": "r²SCAN", "starting_structure": "a calculated one from the Alexandria database"}, "ground_state": {"method": "r²SCAN", "program": "dft", "energy_above_hull_meV_per_atom": 114, "magnetic_order": "ferromagnetic", "kind_of_order_is_decided_in_this_method": false}, "notes_on_the_results": {"notes": ["HSE06 puts the valence top near k = (0.25, −0.08, 0), so the holes' masses may differ from these.", "The gap of these bands, 0.32 eV, is well under HSE06's, 1.36, so their edges may be other states than the real ones, or have other shapes.", "The real crystal may be a metal, without these band edges.", "The remaining notes are on the crystal's structure and ground state.", "The ground state's moments on plutonium are the spins alone, without the orbital moments that spin–orbit coupling brings. The real moments on plutonium, and their order, may be quite different, or they may vanish.", "The magnetic order is undecided, since the lowest states are too close to rank with confidence.", "The gap depends on the order: in r²SCAN and on the same k-points, another state, with opposed spins and no net moment, has a gap that is 0.15 eV wider."], "on_the_method": {"known_error": "We have no test on magnets or on bands as narrow as its holes', whose masses depend strongly on the functional, and whose real carriers often hop as small polarons."}}, "run_times": {"this_property": ["r²SCAN single point with band energies, 5 runs (12 atoms, 256 k-points, spin-polarised): from 32 s (bands at 170 k-points) to 2.3 min (bands at 266 k-points) on 16 vCPUs, summing to 6.4 min.", "BoltzTraP2, band interpolation and Boltzmann transport (12 atoms, 3 bands, 689 irreducible k-points): 9 s on 4 vCPUs (Intel Xeon).", "Together these used 1.7 vCPU-hours."]}}